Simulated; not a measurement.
{"formula": "Cr2RhIr5", "space_group": "Amm2", "property": "relaxed structure and formation energy", "method": {"name": "r²SCAN", "program": "dft", "known_error": "On magnetic metals in our tests, it missed measured formation enthalpies by 0.08 eV per atom and volumes by 2% on average. Its competing phases and elements may have used any of our builds. Put on one zero, their energies agreed within 0.13 meV per atom in nine of ten, but about one magnetic run in fifty ended in another state."}, "notes": ["A learned potential took the relaxation's first steps, and DFT finished it. No distortion of lower symmetry was looked for, except any that an order of spins or orbitals brings, so the crystal may be unstable against one.", "The values with spin–orbit coupling rest on a further run, with no atom moved and the spins started along c. All the others leave it out.", "The hull is built from a list of measured and predicted phases of these elements, in the same method. Most of those were relaxed by a learned potential and then loosely by DFT, which in a few left the potential's cell as it was.", "In our tests the cohesive energies of 22 transition metals missed by 0.4 eV per atom on average, and a compound carries its elements' errors in proportion.", "The states at the Fermi level are averaged over about 0.1 eV.", "A label such as Cr1 counts that element's sites, in the structure's order.", "The formation energy is relative to antiferromagnetic bcc Cr, fcc Rh and fcc Ir.", "Our list of phases has no other structure of this formula, so none was compared.", "r²SCAN puts the magnetic metals Cr, Fe and Co too low in energy beside many of their compounds, so one that has been made can seem unstable, most of all where that element is among its competing phases. In our tests, the formation energies of CoSb, Co₂P, Zr₂Co, HfCo₂, FeGe, FeSi and Cr₃Si lay about 0.1 to 0.2 eV per atom above measured ones, but those of Pt's alloys with Cr or Fe (CrPt₃, FePt, FePt₃ and Fe₃Pt) lay about as far below.", "r²SCAN can give a metal moments that are too large, or that the real one lacks, and can choose the wrong order."], "structure": {"cell": {"a": 4.309, "b": 5.412, "c": 9.354}, "sites": [["Cr", "2a", 0, 0, 0], ["Cr", "2b", 0.5, 0, 0.3332], ["Rh", "2a", 0, 0, 0.4986], ["Ir", "2b", 0.5, 0, 0.8344], ["Ir", "4d", 0, 0.2479, 0.2503], ["Ir", "4e", 0.5, 0.249, 0.0823]], "relaxed_in": "r²SCAN", "before_relaxation": {"source": "a calculated one from the Open Quantum Materials Database", "space_group": "Amm2", "cell": {"a": 4.308, "b": 5.436, "c": 9.393}, "sites": [["Cr", "2a", 0, 0, 0], ["Cr", "2b", 0.5, 0, 0.333], ["Rh", "2a", 0, 0, 0.4979], ["Ir", "2b", 0.5, 0, 0.8352], ["Ir", "4d", 0, 0.2467, 0.2509], ["Ir", "4e", 0.5, 0.2475, 0.0818]]}}, "values": {"formation_energy_eV_per_atom": -0.195, "energy_above_hull_meV_per_atom": 38, "cohesive_energy_eV_per_atom": 6.2, "band_gap_eV": 0.0, "states_at_fermi_level_per_eV_per_atom": 0.76, "unenhanced_sommerfeld_coefficient_mJ_per_K2_per_mol_of_atoms": 1.79, "density_g_per_cm3": 17.78, "volume_Å3_per_atom": 13.63, "magnetic_order": "ferromagnetic", "kind_of_order_is_decided_in_this_method": true, "net_moment_μB_per_formula_unit": 1.97, "formation_energy_with_spin_orbit_eV_per_atom": -0.199, "band_gap_with_spin_orbit_eV": 0.0, "states_at_fermi_level_with_spin_orbit_per_eV_per_atom": 0.8, "dimensions_of_bonding": 3, "is_polar": true, "nearest_neighbours_Å": {"Cr–Ir": 2.65, "Cr–Rh": 2.65}, "neighbours": {"Cr1": "10 Ir (2 at 2.65, 4 at 2.66 and 4 at 2.70 Å) and 2 Rh at 2.71 Å [anticuboctahedron]", "Cr2": "2 Rh at 2.65 Å and 10 Ir (4 at 2.65, 2 at 2.70 and 4 at 2.71 Å) [anticuboctahedron]", "Rh": "4 Cr (2 at 2.65 and 2 at 2.71 Å) and 8 Ir (4 at 2.66, 2 at 2.68 and 2 at 2.72 Å) [anticuboctahedron]", "Ir1": "4 Cr (2 at 2.65 and 2 at 2.71 Å) and 8 Ir (4 at 2.67, 2 at 2.68 and 2 at 2.72 Å) [anticuboctahedron]", "Ir2": "4 Cr (2 at 2.65 and 2 at 2.70 Å), 6 Ir (4 at 2.67, 1 at 2.68 and 1 at 2.73 Å) and 2 Rh at 2.68 and 2.72 Å [anticuboctahedron]", "Ir3": "4 Cr (2 at 2.66, 1 at 2.70 and 1 at 2.71 Å), 2 Rh at 2.66 Å and 6 Ir at 2.67 to 2.72 Å [anticuboctahedron]"}, "shortest_distances_of_other_pairs_Å": {"Cr–Cr": 3.79}, "lowest_mixture_of_other_formulas": [{"formula": "CrIr3", "space_group": "Pm-3m", "share_of_atoms": 0.833, "formation_energy_eV_per_atom": -0.249, "structure_is_from": "the Materials Project"}, {"formula": "CrRh3", "space_group": "Pm-3m", "share_of_atoms": 0.167, "formation_energy_eV_per_atom": -0.155, "structure_is_from": "the Materials Project"}], "energy_above_that_mixture_meV_per_atom": 38}, "run_times": {"relaxation_and_ground_state": ["The learned potential PET-OMat, first guess at the structure, which DFT may not use (8 atoms): 7 s on 4 vCPUs (Intel Xeon).", "r²SCAN single point, 3 runs (8 atoms, spin-polarised): from 42 s (96 k-points) to 90 s (360 k-points, light settings) on 4 vCPUs (AMD EPYC), summing to 3.6 min.", "r²SCAN relaxation, 3 runs (spin-polarised, 5 steps): from 13 s (8 atoms, 360 k-points) to 2.5 min (32 atoms, 90 k-points) on 16 vCPUs (AMD EPYC), summing to 3.2 min.", "r²SCAN single point, 7 runs (8 atoms, light settings): from 18 s (420 k-points) to 31 s (512 k-points, spin-polarised) on 4 vCPUs (AMD EPYC), summing to 3.1 min.", "r²SCAN single point, 16 runs (spin-polarised): from 16 s to 85 s (both of those: 16 atoms, 210 k-points, light settings) on 16 vCPUs, summing to 9.4 min.", "r²SCAN single point with band energies (8 atoms, 864 k-points, bands at 317 k-points, spin-polarised): 37 s on 16 vCPUs (AMD EPYC).", "r²SCAN single point with density of states (8 atoms, 189 k-points, 1,512-point k-mesh for the density of states, spin-polarised): 18 s on 16 vCPUs (AMD EPYC).", "r²SCAN+SOC single point with density of states (8 atoms, 189 k-points, 1,512-point k-mesh for the density of states): 54 s on 16 vCPUs (AMD EPYC).", "Together these used 4.3 vCPU-hours."]}}